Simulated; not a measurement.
{"formula": "Sc4Pd5Au", "space_group": "C2/m", "property": "optical response and colour of a metal", "method": {"name": "r²SCAN", "program": "dft", "known_error": "In our tests on 21 metals, its reflectance near 633 nm missed the measured one by 4 percentage points in the median, but by 19 to 28 in copper, TiN and AuAl₂, and in an earlier test by 38 in VN."}, "notes": ["The spectrum is that of independent particles, without local fields or spin–orbit coupling. The free electrons' damping isn't calculated, but taken as 0.1 eV. The transitions between bands are smeared by 0.1 eV, and their lifetimes, which would smooth peaks and dips, are left out.", "A reflectance is a flat surface's at normal incidence, and the colour is that of its mirror reflection in daylight. They and ε are means over polarisations. The film is free-standing and has that mean ε, and the sunlight is AM1.5G. The sphere is far smaller than the wavelength, and a value for a range is a mean over photon energy. The dip is the lowest clear local minimum from 390 to 750 nm, and its place is only rough.", "The lowest plasmon is taken as the first energy at which ε₁ rises through zero with an ε₂ under 2, or under 5 if that zero is sharp. The strongest peak of energy loss can lie far higher. Over 8 eV ε₁ often grazes zero, so the plasmon can be many eV wide, and another zero could have counted. Its energy hasn't been tested against measurement."], "values": {"unscreened_plasma_energy_of_free_electrons_eV": 4.14, "least_unscreened_plasma_energy_over_polarisations_eV": 3.57, "polarisation_of_plasmon_and_onset": "in the direction in which the crystal conducts best", "lowest_plasmon_eV": 10.66, "interband_onset_eV": null, "reflectance_percent": {"450 nm": 37, "550 nm": 46, "633 nm": 46, "650 nm": 48}, "permittivity_at_633_nm": {"ε1": -1.3, "ε2": 11}, "dip_in_reflectance": {"wavelength_nm": 420, "reflectance_percent": 36}, "interband_ε2": {"0.5 eV": 82, "0.75 eV": 44, "1 eV": 31, "1.25 eV": 22, "1.5 eV": 15, "2 eV": 11, "3 eV": 9.2, "5 eV": 11}, "plasmonic_quality_−ε1/ε2_at_633_nm": 0.11, "colour_CIELAB": {"L*": 73, "a*": -2, "b*": 9, "C*": 9}, "sunlight_absorbed_by_an_opaque_piece_percent": 42, "daylight_through_a_10_nm_film_percent": 37, "width_of_hyperbolic_range_eV": 0.0, "absorption_of_a_small_sphere_in_water_um2_per_um3": {"400 to 700 nm": 21, "700 to 1350 nm": 6.8}, "mean_interband_ε2_from_800_to_2500_nm": 35}, "structure": {"cell": {"a": 14.814, "b": 4.491, "c": 5.597, "beta": 111.17}, "sites": [["Sc", "4i", 0.1985, 0, 0.7875], ["Sc", "4i", 0.4104, 0, 0.6771], ["Pd", "2a", 0, 0, 0], ["Pd", "4i", 0.2105, 0, 0.3051], ["Pd", "4i", 0.389, 0, 0.1441], ["Au", "2c", 0, 0, 0.5]], "relaxed_in": "r²SCAN", "starting_structure": "a calculated one from the Alexandria database"}, "ground_state": {"method": "r²SCAN", "program": "dft", "energy_above_hull_meV_per_atom": 46, "magnetic_order": "none"}, "notes_on_the_results": {"notes": ["The free electrons' plasma energy is 4.14 eV (4.5 at 10° from c, 4.3 along b and 3.6 nearly perpendicular to the bc plane). The plasmon is given for light polarised in the direction in which the crystal conducts best. That polarisation's ε₁ first rises through zero at 2.73 eV, but with an ε₂ of 9.5 that is too damped to count as a plasmon. The lowest zero that is sharp, or has little loss, is the plasmon at 10.66 eV.", "Up to 8 eV, the mean ε₂ of the transitions between bands has a local peak of 13 at 4.6 eV. For light polarised in the direction in which the crystal conducts best, the ε₂ of the transitions between bands is already over 1 at 0.3 eV, the lowest energy that is looked at, so no onset is given. A clear window, in which it stays under 1 just above the plasmon, is looked for only where the plasmon lies under 5 eV.", "At 633 nm, depending on the polarisation, the reflectance runs from 43 to 48%, a contrast of 6 points by the unrounded values.", "The absorption of a small sphere of it in water has no strong, clear peak between 0.5 and 5 eV, but rises to 48 μm² per μm³ by 5 eV. The sphere's plasmon needs ε₁ near −3.5 and a small ε₂.", "From 1.97 eV to 2.76 eV, ε₁ is negative for one polarisation and positive for another, and that is the widest of several such stretches. But to count as hyperbolic it has to be larger in size than ε₂ in both, and no such range is 0.05 eV wide. Within that stretch it comes nearest at 2.52 eV, where ε is −2.4 + 9.6i at 41° from c and 2.1 + 9.2i along b."]}, "run_times": {"this_property": ["r²SCAN single point with independent-particle optics (10 atoms, 360 k-points, 180-point k-mesh for the optics, 175 bands, k·p interpolation between the k-points): 69 s on 16 vCPUs (AMD EPYC)."]}}